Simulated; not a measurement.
{"step": "Mo((CH3)3CN)* → Mo(CH3C(CH2)(CH3)N)* + H*", "face": "Mo₅Si₃(110)", "about": "Part of a network of reactions for the thermal atomic layer deposition of Mo5Si3 on itself. The slab was cut from the crystal at rev-vdW-DF2's lattice (a = 9.661, c = 4.905 Å), and is 6.8 Å thick, with its lowest 39% of atoms held and Si outermost. In rev-vdW-DF2 it had the lowest surface energy of 18 endings of 3 low-index faces that aren't polar, each in its smallest cell, at chemical potentials midway between those of the film's equilibria with its two neighbouring solids. In rev-vdW-DF2's tests of this slab with Cl, CO and an adatom, a finer k-mesh than the energies' moved an energy of adsorption by up to 0.01 eV (0.7%), a wider cell (where the site was the same) by 0.010 eV (0.5%), and more held layers by 0.11 eV (5.8%), where the percentages are of those energies' mean size.", "method": "Plane-wave PAW DFT in our DFT code. rev-vdW-DF2 made the structures and vibrations, from starts that learned potentials proposed, and r²SCAN+rVV10, optB88-vdW and RPBE are single points on those structures. optB88-vdW is close kin to rev-vdW-DF2, so their agreement shows little, and RPBE has no dispersion, so it binds large fragments too weakly. A star marks what is adsorbed. Each fragment is alone in its cell on a clean face, where a film that grows is crowded and rough. Energies are electronic, with no zero-point energy unless they say so. The slab is Mo30Si24, with its lowest 21 atoms held, in a cell of 1.01 nm² by 25 Å, with a dipole correction. Its k-mesh is 2×2 shifted for structures and 3×3 for energies, which are extrapolated from a Gaussian smearing of 0.2 eV. Each energy had a search for lower electronic states. rev-vdW-DF2's also tested for a magnet, and the other methods have spin only where it found one. Wavenumbers are with the slab held still, so by the reduced mass the stretch of a bond to one of its atoms is too low, by up to about half where that atom is much the lighter. Reactants and products are each at their lowest found, and apart, from runs that aren't among those timed here. Atoms count as bonded within 1.22 times the sum of their covalent radii plus 0.1 Å, and hollows of different stacking aren't told apart.", "search": "The learned potential PET-MAD began 18 scans and 40 guesses with the bonds half made, and refined the lowest, which it also tried at 24 other places. Another learned potential climbed from 32 copies of the lowest tops. DFT tried 2 of the lowest paths, and a lower one may exist. Moves between sites and conformers are taken to be faster than the step. One calculator jumped between all these structures, which is the likely cause of any warning on its trajectory's energy.", "known_errors": ["Against 15 barriers of small molecules on Ru, Rh, Ir and NiAl, derived from measurements (three are those of functionals that match molecular beams, one of them RPBE), the mean absolute error was 0.41 eV (46% of the mean size) in rev-vdW-DF2, 0.50 (55%) in r²SCAN+rVV10, 0.35 (39%) in optB88-vdW and 0.16 (18%) in RPBE. On average rev-vdW-DF2 put the 7 from the gas 0.56 eV (77%) too low, the 5 splittings on the surface 0.29 eV (31%) too low and the 3 recombinations 0.28 eV (22%) too high. In rev-vdW-DF2, 29 differences between them of over 0.2 eV (0.87 on average) were 58% off, and 86% had the right sign. So rev-vdW-DF2 missed our pass mark (0.2 eV and 25%, with differences under 50% off and 85% right in sign). RPBE met it. Trends between faces are barely tested. No measured case had a halogen, a precursor or a large ligand, or was on Mo or a silicide.", "In all 26 whole reactions that were checked against tabulated enthalpies (of metal halides, carbonyls and RuO₄), all four methods put the way from the gaseous precursor to the film too far uphill, by a mean 1.6 to 1.9 eV a molecule (47% to 57% of the mean size). Their spread doesn't show this error, and how it's shared among the steps is unknown.", "A random 162 steps were searched again on PET-MAD alone, about three times as hard and from another seed. In rev-vdW-DF2 its top was over 0.1 eV lower (about 14% of a typical barrier) in 24, and that much higher in 11. Only 10 of the lower ones were converged saddles that lead to the products, and those were at most 0.5 eV lower.", "As a test of the program alone, VASP made r²SCAN+rVV10 single points on the same structures for 1099 steps of smaller fragments without spin. Its barriers differed from our DFT code's by a mean 0.004 eV (0.6% of their mean size), and by at most 0.03."], "outcome": "The top is a saddle that was converged on DFT's forces, with a negative curvature along its mode. DFT relaxations from its two sides gave the structures before and after it. Those could stop at 0.05 eV/Å, so either may be a shelf and no true minimum.", "top_above_the_reactants_eV": {"rev-vdW-DF2": 2.04, "r²SCAN+rVV10": 2.19, "optB88-vdW": 2.14, "RPBE": 1.97, "range": "0.22 eV, 11% of their mean size (0.15 eV without RPBE)"}, "reaction_energy_eV": {"rev-vdW-DF2": 0.05, "r²SCAN+rVV10": 0.09, "optB88-vdW": 0.08, "RPBE": 0.1, "range": "0.05 eV, of values near zero (0.04 eV without RPBE)", "signs": "agree"}, "rates": {"about": "By transition-state theory, at kT/h over the highest in free energy of the top and the two sides, with no tunnelling, diffusion or count of equivalent paths. Where two fragments meet, a constant is per site, and is to be multiplied by both coverages. The adsorbate's atoms vibrate harmonically on a rigid slab, with imaginary modes and those under 50 cm⁻¹ raised to that, which understates the entropy of what is loosely bound.", "°C": [200, 300, 400], "forward": {"rev-vdW-DF2_zero_point_change_to_the_top_eV": -0.17, "rev-vdW-DF2_prefactor_over_the_top_at_300_°C_per_s": "2.8e+12", "log10_rate_constant_per_s": {"rev-vdW-DF2": [-7.4, -3.9, -1.5], "r²SCAN+rVV10": [-9.0, -5.2, -2.6], "optB88-vdW": [-8.5, -4.8, -2.2], "RPBE": [-6.7, -3.3, -1.0], "range": [2.3, 1.9, 1.6], "range_without_RPBE": [1.6, 1.3, 1.1]}}, "backward": {"rev-vdW-DF2_zero_point_change_to_the_top_eV": -0.02, "rev-vdW-DF2_prefactor_over_the_top_at_300_°C_per_s": "4.6e+12", "log10_rate_constant_per_s": {"rev-vdW-DF2": [-8.3, -4.6, -2.0], "r²SCAN+rVV10": [-9.5, -5.6, -2.9], "optB88-vdW": [-9.0, -5.2, -2.6], "RPBE": [-7.1, -3.6, -1.2], "range": [2.4, 2.0, 1.7], "range_without_RPBE": [1.2, 1.0, 0.9]}}}, "in_rev-vdW-DF2": {"apart": {"Mo((CH3)3CN)*": "Mo to 3 Mo and 3 Si; N to 2 Mo", "Mo(CH3C(CH2)(CH3)N)*": "Mo to 3 Mo and 3 Si; N to 2 Mo", "H*": "H to 2 Mo"}, "along_the_path": {"before": {"eV_against_the_top_on_the_structures_mesh": -1.51, "parting_C7–H8_Å": 1.1, "bonded": "Mo to 3 Mo and 3 Si"}, "top": {"eV_against_the_top_on_the_structures_mesh": 0.0, "parting_C7–H8_Å": 1.51, "bonded": "Mo to 3 Mo and 3 Si; C to 2 Mo; H to 1 Mo (×2)"}, "after": {"eV_against_the_top_on_the_structures_mesh": -0.33, "parting_C7–H8_Å": 2.17, "bonded": "Mo to 3 Mo and 3 Si; C to 2 Mo; H to 1 Mo and 1 Si; H to 1 Mo"}}, "at_the_top": {"bonds_to_the_slab_Å": {"Mo1–Si(s)": [2.39, 2.45, 2.52], "Mo1–Mo(s)": [2.93, 2.96, 3.16], "C7–Mo(s)": [2.42, 2.57], "H8–Mo(s)": [1.78], "H10–Mo(s)": [1.92]}, "own_bonds_Å": {"C2–C6": 1.53, "C6–C7": 1.57, "C7–H10": 1.18, "C6–C11": 1.54, "Mo1–N15": 1.77, "C6–N15": 1.44}, "bader_charge_e": -0.16, "bader_charges_e": {"Mo1": 0.76, "C2": 0.02, "C6": 0.4, "C7": -0.28, "C11": 0.02, "N15": -1.02}, "work_function_eV": {"clean": 4.92, "with_it": 4.49}, "d_band_centre_of_the_bonded_atoms_when_clean_eV": -0.34, "largest_move_of_a_slab_atom_Å": 0.18, "wavenumbers_cm-1": "974i 64 98 121 158 172 198 213 242 247 286 290 383 437 484 508 623 629 721 785 886 917 981 1064 1097 1134 1140 1189 1220 1335 1357 1415 1426 1434 1444 1481 1703 2155 2852 2931 2936 3005 3008 3019 3027", "structure_Å": "Mo1 0.00 0.00 0.81; C2 -3.19 -1.06 3.04; H3 -4.27 -0.91 3.22; H4 -2.71 -1.32 3.99; H5 -3.06 -1.89 2.34; C6 -2.55 0.22 2.48; C7 -3.28 0.76 1.20; H8 -4.38 -0.18 0.75; H9 -4.14 1.36 1.53; H10 -2.59 1.67 0.93; C11 -2.60 1.34 3.54; H12 -2.17 2.27 3.13; H13 -2.01 1.05 4.42; H14 -3.64 1.54 3.85; N15 -1.17 -0.02 2.14; Mo(s) 0.66 0.64 -2.00; Si(s) -1.00 -1.21 -0.99; Mo(s) 1.78 -1.85 -1.02; Mo(s) -1.90 1.48 -0.85; Si(s) 2.37 0.53 0.13; Si(s) 0.55 2.28 0.11; Mo(s) -3.69 -0.46 -0.86"}}, "run_times": ["a search for a fragment's poses with the learned potential PET-MAD (69 atoms): 1,482 s on 16 vCPUs (Intel Xeon).", "a search for a step's saddles with the learned potential PET-MAD (69 atoms): 992 s on 16 vCPUs (AMD EPYC).", "rev-vdW-DF2 search for a saddle and its ends in our DFT code, with the learned potential PET-MAD choosing the steps, 2 runs (69 atoms): 484 to 971 s each on 16 vCPUs (AMD EPYC, Intel Xeon).", "rev-vdW-DF2 relaxation of a slab in our DFT code (54 atoms): 20 s on 16 vCPUs (AMD EPYC).", "rev-vdW-DF2 single point on a slab in our DFT code, with a search for lower electronic states, 3 runs (54 to 69 atoms): 17 to 506 s each on 16 vCPUs (AMD EPYC, Intel Xeon).", "r²SCAN+rVV10 single point on a slab in our DFT code, with a search for lower electronic states, 2 runs (54 to 69 atoms): 51 to 105 s each on 16 vCPUs (AMD EPYC).", "optB88-vdW single point on a slab in our DFT code, with a search for lower electronic states, 2 runs (54 to 69 atoms): 32 to 41 s each on 16 vCPUs (AMD EPYC, Intel Xeon).", "RPBE single point on a slab in our DFT code, with a search for lower electronic states, 2 runs (54 to 69 atoms): 41 to 87 s each on 16 vCPUs (Intel Xeon).", "searches for saddles and their ends with a learned potential, and not DFT (69 atoms): 28 s on one shared H100.", "rev-vdW-DF2 force constants of an adsorbate by finite differences in our DFT code, 3 runs (69 atoms): 344 to 1,043 s each on 16 vCPUs (AMD EPYC, Intel Xeon)."]}